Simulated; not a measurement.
{"formula": "Ge5TeSe4", "space_group": "C2/m", "property": "phonon spectrum", "method": {"name": "harmonic phonons by finite displacements in r²SCAN", "program": "Our DFT code for the forces and phonopy 4.13 for the interpolation, with our own scripts for the force constants and sums", "known_error": "In our tests of r²SCAN, 11 of 136 crystals with a measured structure had an imaginary mode, and in 7 crystals whose lowest mode was at 20i to 73i cm⁻¹, VASP's lay within 9 cm⁻¹ of it."}, "notes": ["The force constants are from frozen waves at 6 distinct wavevectors, on a superlattice that is at least 8 Å across.", "The zone's boundary is listed only where a wave doubles the cell.", "The dispersion's lines are in the reciprocal axes of the conventional cell, and run from Γ up to the wave that doubles the primitive cell. A point with * is interpolated, which is least sure for the lowest branches, and can make a real mode imaginary. On a superlattice under 10 Å across, a low mode with * can be off by half or more, as one was in our test of HfVGe. Without the LO–TO splitting, its longitudinal modes may be too low at ζ = 0, and any interpolated point is less sure.", "A negative frequency is an imaginary one.", "Wavevectors q are in the reciprocal axes of the conventional cell.", "The values leave out spin–orbit coupling."], "caution": "Some of these results are doubtful; see the notes after them.", "values": {"has_imaginary_modes": true, "most_imaginary_frequency_cm-1": -119, "most_imaginary_at": "Γ", "highest_frequency_cm-1": 201, "optical_frequencies_at_gamma_cm-1": [-119, -114, -104, 38, 56, 61, 64, 71, 76, 78, 85, 90, 93, 93, 96, 98, 104, 118, 125, 125, 132, 137, 140, 154, 156, 163, 164], "frequencies_at_zone_boundary_cm-1": {"q = (1, 0, 0)": [-79, -71, -59, 41, 51, 51, 65, 65, 68, 72, 74, 74, 85, 87, 91, 95, 96, 100, 103, 108, 118, 123, 128, 129, 130, 135, 172, 176, 177, 179], "q = (1/2, 1/2, 0)": [-78, -69, -65, 51, 54, 57, 60, 66, 72, 76, 78, 79, 89, 92, 94, 96, 100, 104, 108, 108, 120, 123, 125, 133, 134, 136, 140, 154, 164, 166], "q = (1, 0, 1/2)": [-64, -48, -25, -13, 23, 43, 53, 60, 60, 69, 72, 73, 76, 76, 90, 95, 98, 102, 103, 103, 116, 120, 120, 130, 134, 140, 150, 170, 177, 180], "q = (0, 0, 1/2)": [-63, -53, -33, -17, 22, 47, 47, 49, 56, 57, 64, 71, 82, 91, 92, 95, 95, 106, 109, 111, 112, 122, 131, 131, 139, 143, 149, 167, 174, 179], "q = (1/2, 1/2, 1/2)": [-58, -43, -26, 7, 20, 47, 61, 71, 78, 81, 82, 84, 87, 93, 95, 97, 102, 108, 108, 114, 120, 120, 123, 128, 129, 136, 146, 146, 149, 178]}, "dispersion_cm-1": {"(ζ, 0, 0)": {"ζ = 0": [-119, -114, -104, 0, 0, 0, 38, 56, 61, 64, 71, 76, 78, 85, 90, 93, 93, 96, 98, 104, 118, 125, 125, 132, 137, 140, 154, 156, 163, 164], "ζ = 1/2*": [-82, -52, -44, -24, 43, 45, 54, 55, 58, 63, 69, 70, 76, 76, 82, 88, 93, 94, 99, 102, 111, 114, 115, 129, 133, 134, 144, 166, 173, 195], "ζ = 1": [-79, -71, -59, 41, 51, 51, 65, 65, 68, 72, 74, 74, 85, 87, 91, 95, 96, 100, 103, 108, 118, 123, 128, 129, 130, 135, 172, 176, 177, 179]}, "(0, ζ, 0)": {"ζ = 0": [-119, -114, -104, 0, 0, 0, 38, 56, 61, 64, 71, 76, 78, 85, 90, 93, 93, 96, 98, 104, 118, 125, 125, 132, 137, 140, 154, 156, 163, 164], "ζ = 1/2*": [-68, -55, -39, -23, 44, 59, 67, 68, 72, 77, 81, 84, 86, 88, 92, 97, 97, 100, 103, 115, 119, 119, 120, 123, 136, 139, 139, 160, 162, 168], "ζ = 1": [-79, -71, -59, 41, 51, 51, 65, 65, 68, 72, 74, 74, 85, 87, 91, 95, 96, 100, 103, 108, 118, 123, 128, 129, 130, 135, 172, 176, 177, 179]}, "(0, 0, ζ)": {"ζ = 0": [-119, -114, -104, 0, 0, 0, 38, 56, 61, 64, 71, 76, 78, 85, 90, 93, 93, 96, 98, 104, 118, 125, 125, 132, 137, 140, 154, 156, 163, 164], "ζ = 1/4*": [-102, -89, -20, 20, 24, 25, 45, 53, 56, 58, 72, 73, 75, 80, 91, 93, 95, 100, 102, 111, 116, 118, 126, 129, 130, 139, 145, 151, 173, 188], "ζ = 1/2": [-63, -53, -33, -17, 22, 47, 47, 49, 56, 57, 64, 71, 82, 91, 92, 95, 95, 106, 109, 111, 112, 122, 131, 131, 139, 143, 149, 167, 174, 179]}}, "density_of_states": {"bin_width_cm-1": 20, "percent_of_modes": [1, 4, 8, 14, 18, 19, 15, 6, 4, 1, 0], "percent_imaginary": 8.9}, "mean_frequency_cm-1": null, "zero_point_energy_meV_per_atom": null, "vibrational_entropy_J_per_K_mol_atoms": null, "isochoric_heat_capacity_J_per_K_mol_atoms": null}, "structure": {"cell": {"a": 13.344, "b": 4.028, "c": 9.889, "beta": 119.41}, "sites": [["Ge", "2a", 0, 0, 0], ["Ge", "4i", 0.2057, 0, 0.8047], ["Ge", "4i", 0.4012, 0, 0.6166], ["Te", "2c", 0, 0, 0.5], ["Se", "4i", 0.2017, 0, 0.2914], ["Se", "4i", 0.406, 0, 0.1058]], "relaxed_in": "r²SCAN", "starting_structure": "a calculated one from the Alexandria database"}, "ground_state": {"method": "r²SCAN", "program": "our DFT code", "energy_above_hull_meV_per_atom": 104, "magnetic_order": "none"}, "notes_on_the_results": {"notes": ["No Born charges could be had, so the LO–TO splitting is left out near Γ, and the top of each band of modes may be too low. So may the highest frequency, and any gap between the bands may be too wide or not be real.", "There are imaginary modes at 6 of the 6 wavevectors that were calculated. The lowest calculated mode is 119i cm⁻¹ at Γ. It has 54% of its kinetic energy on Ge and 41% on Se, and moves the atoms mostly along b. Ge moves furthest. So the crystal would distort at 0 K, unless zero-point motion prevents it. Heat can make such a structure stable, which harmonic phonons can't show.", "The sums over the modes don't count as values, since they need every mode to be real. With every imaginary mode, which is 8.9% of all, taken as a real one of the same size, the sums over the zone give a mean frequency of 95 cm⁻¹, a zero-point energy of 17.6 meV per atom, and at 298 K an entropy of 47.5 and a heat capacity of 24.4 J/(K·mol of atoms).", "The remaining notes are on the crystal's structure and ground state.", "In r²SCAN, a gap as narrow as this crystal's is often half the real one, or less."]}, "run_times": {"this_property": ["Our DFT code, r²SCAN single point (10 atoms, 240 k-points): 40 s on 4 vCPUs (AMD EPYC).", "Our DFT code, r²SCAN single point, 90 runs: from 17 s (10 atoms, 240 k-points) to 1.7 min (20 atoms, 120 k-points) on 16 vCPUs (AMD EPYC), summing to 68 min.", "phonopy, phonon spectrum and thermal properties from given force constants (10 atoms): 1 s on 4 vCPUs (Intel Xeon).", "phonopy, phonon density of states from given force constants (10 atoms): 1 s on 4 vCPUs (Intel Xeon).", "phonopy, phonon dispersion from given force constants (10 atoms): 1 s on 4 vCPUs (Intel Xeon).", "Together these used 18 vCPU-hours."]}}